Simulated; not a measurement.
{"formula": "C8H20BNaO4", "space_group": "P2_12_12", "property": "large polarons", "method": {"name": "r²SCAN+rVV10, by Fröhlich's model and Feynman's solution of it, from the band masses, the Born charges and the vibrations at Γ, with the response to a field in r²SCAN", "program": "dft", "known_error": "In our tests on six simple semiconductors and halides, the electrons' coupling lay within 20% of the value that follows from measurements in five (listed by Devreese, arXiv:cond-mat/0004497) and was half of it in CuCl (whose measured phonon we took from memory), and holes, edges of d or f bands and compounds of Pb, Bi or Po weren't tested."}, "notes": ["Masses are in electron masses, at the polar phonons' energy from each band edge, and α is the Fröhlich coupling. The model leaves out short-range forces, which can trap a carrier whatever its α.", "Here k is in the reciprocal vectors of the cell that is given.", "The remaining notes are on the crystal's structure and ground state.", "The gap in r²SCAN+rVV10 is typically 20 to 30% too narrow, by our tests."], "caution": "Some of these results are doubtful; see the notes after them.", "structure": {"cell": {"a": 7.314, "b": 14.923, "c": 5.731}, "sites": [["Na", "2a", 0, 0, 0.2377], ["H", "4c", 0.0425, 0.3021, 0.0833], ["H", "4c", 0.0773, 0.1865, 0.7308], ["H", "4c", 0.1181, 0.3743, 0.8584], ["H", "4c", 0.0826, 0.6292, 0.5438], ["H", "4c", 0.1166, 0.4533, 0.2463], ["H", "4c", 0.1252, 0.7376, 0.43], ["H", "4c", 0.2378, 0.1953, 0.341], ["H", "4c", 0.2301, 0.8724, 0.6429], ["H", "4c", 0.2683, 0.2927, 0.9747], ["H", "4c", 0.2537, 0.1163, 0.8349], ["B", "2a", 0, 0, 0.7371], ["C", "4c", 0.1596, 0.34, 0.0184], ["C", "4c", 0.1795, 0.1367, 0.6765], ["C", "4c", 0.1899, 0.6772, 0.4989], ["C", "4c", 0.227, 0.4069, 0.1969], ["O", "4c", 0.0923, 0.0617, 0.5759], ["O", "4c", 0.1251, 0.9549, 0.8992]], "relaxed_in": "r²SCAN+rVV10", "starting_structure": "a measured one from the Crystallography Open Database"}, "values": {"electron_frohlich_coupling": null, "electron_polaron_binding_meV": null, "electron_polaron_mass_m_e": null, "hole_frohlich_coupling": null, "hole_polaron_binding_meV": null, "hole_polaron_mass_m_e": null, "mean_longitudinal_polar_phonon_meV": null}, "ground_state": {"method": "r²SCAN+rVV10", "program": "dft", "energy_above_hull_meV_per_atom": 108, "magnetic_order": "none"}, "notes_on_the_results": {"notes": ["A polar vibration is so soft that the coupling depends on small errors in the forces. The lowest polar one lies at 20 cm⁻¹, and its kinetic energy is 38% C, 30% O, 14% Na and 13% H. Adding (2.5 meV)² to the square of each vibration's energy changes the coupling by more than our limit of 8%.", "ε∞ is 2.12 and ε₀ is too large to be sure of, and 1/ε∞ − 1/ε₀, as a mean over directions, is 0.113. The longitudinal polar modes that screen most lie between 5 and 140 meV. One mean stands for them only roughly. Of all this, only ε∞ counts as a value.", "Electrons, at Γ: the conductivity mass is 1.6, and α uses ⟨√m⟩² = 1.9. Summed over the polar modes, α is 3.94, and with a mean phonon of 29 meV the length √(ħ/2mω) is 8.4 Å. The polaron is bound by 122 meV, and its mass is 6.4. With the band's anisotropy, the coupling is taken to add to the polaron's mass as α = 5.01 would in a round band. By direction and band, the masses run from about 1.1 to 6.4 or more, so one mass stands for them only roughly. None of these numbers for the electrons counts as a value, since they rest on that soft vibration.", "Holes, at the zone-boundary point k = (0.5, 0.5, 0): the conductivity mass is 16, and α uses ⟨√m⟩² = 20, over 2 bands. Summed over the polar modes, α is 15.69, and with a mean phonon of 26 meV the length √(ħ/2mω) is 2.7 Å. The polaron is bound by 746 meV, and its mass is 56000. With the band's anisotropy, the coupling is taken to add to the polaron's mass as α = 21.04 would in a round band. The bands' mixing, which is left out, would make the polaron heavier. By direction and band, the masses run from about 4.8 to 260 or more, so one mass stands for them only roughly. The polaron's binding and mass are unsure, since so strongly coupled a carrier may well trap itself and hop, which a large polaron's model doesn't describe. None of these numbers for the holes counts as a value, since they rest on that soft vibration.", "The lowest vibration at Γ, at 20 cm⁻¹, is too near zero to tell whether the crystal would distort.", "The remaining notes are on the crystal's structure and ground state.", "Its volume ends 7% smaller than in the measured structure from which it began. The calculation leaves out thermal and zero-point expansion."]}, "run_times": {"this_property": ["r²SCAN+rVV10 finite-difference Γ-point phonons with their ground state (68 atoms, 18 k-points): 20 min on 16 vCPUs (Intel Xeon).", "r²SCAN DFPT permittivity and Born charges with their ground state (68 atoms, 18 k-points, further k-points of its own for the field's response): 32 s on 16 vCPUs (Intel Xeon).", "r²SCAN+rVV10 single point with band energies, 2 runs (68 atoms, 18 k-points, bands at 56 k-points): 41 to 46 s each on 16 vCPUs (Intel Xeon).", "Together these used 6.0 vCPU-hours."]}}